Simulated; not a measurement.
{"formula": "HfNb4Mo5", "space_group": "P4/mmm", "property": "orbital make-up of the electronic states", "method": {"name": "r²SCAN, with Löwdin's projections of the states", "program": "our DFT code", "known_error": "In our tests on 61 crystals, our DFT code and VASP agreed within 0.05 eV on a centre and 1 point on a share nine times in ten, but another choice of orbitals often changes a share by 10 to 60% of itself, and typically moves a centre by 0.1 eV, or by 0.3 for an early metal's d and 0.7 for a metal's p."}, "notes": ["Our DFT code projects the states on free atoms' orbitals, made orthogonal by Löwdin's method, and our own script averages over energy, so counts and shares are approximate.", "A shell's centre is the mean energy of the middle 80% of its filled states, over all its element's atoms, and its marks are the means around their 10% and 90% points. Its count includes its share of the bonds, so a formally empty shell has one too.", "Energies are from the Fermi level, and states are counted down to −17 eV. A shell may have gaps between its marks, so its centre is a mean and needn't be a level. Weight in a distant band can pull a mark far out, and the centre too.", "Densities of states are of both spins, and are converged to about 5%, except beside narrow peaks and in dips. Those at the Fermi level are averaged over about 0.1 eV, so beside a steep edge they take in its tail.", "The rest of the states lies in shells that aren't named, such as most elements' outer s, or in no orbital, as between the atoms. Most metals' empty p shells aren't projected on, so their neighbours' counts and shares take in part of that weight.", "These states are calculated without spin–orbit coupling, which would split Hf 5d."], "structure": {"cell": {"a": 3.232, "c": 16.225}, "sites": [["Hf", "1a", 0, 0, 0], ["Nb", "2g", 0, 0, 0.2027], ["Nb", "2g", 0, 0, 0.4013], ["Mo", "1d", 0.5, 0.5, 0.5], ["Mo", "2h", 0.5, 0.5, 0.1071], ["Mo", "2h", 0.5, 0.5, 0.3027]], "relaxed_in": "r²SCAN", "starting_structure": "a calculated one from the Alexandria database"}, "values": {"filled_shells": {"Hf 5d": {"electrons_per_atom": 3.0, "centre_eV": -1.72, "lower_mark_eV": -3.5, "upper_mark_eV": -0.3}, "Nb 4d": {"electrons_per_atom": 4.2, "centre_eV": -2.06, "lower_mark_eV": -3.7, "upper_mark_eV": -0.5}, "Mo 4d": {"electrons_per_atom": 5.3, "centre_eV": -1.88, "lower_mark_eV": -3.6, "upper_mark_eV": -0.4}}, "states_at_the_fermi_level_per_eV_per_atom": 0.79, "mean_states_per_eV_per_atom_in_ranges_from_the_fermi_level": {"−1.5 to 0 eV": 1.3, "−0.3 to 0 eV": 1.01, "0 to 0.3 eV": 0.65, "0 to 1.5 eV": 0.48}, "shares_at_the_fermi_level_percent": {"Mo 4d": 51, "Nb 4d": 24, "Hf 5d": 9, "the rest": 16}, "states_at_the_fermi_level_per_eV_per_atom_of_its_element": {"Hf 5d": 0.69, "Nb 4d": 0.47, "Mo 4d": 0.81}}, "ground_state": {"method": "r²SCAN", "program": "our DFT code", "energy_above_hull_meV_per_atom": 42, "magnetic_order": "none"}, "notes_on_the_results": {"notes": ["Within 1.5 eV of the Fermi level the density of states, per eV and atom and averaged over about 0.1 eV, is highest (1.70) at −0.60 eV. It stays above half of that from −2.33 to −0.08 eV, which reaches beyond those 1.5 eV. Within 1.5 eV of the Fermi level it is lowest (0.27) at +1.15 eV."]}, "run_times": {"this_property": ["Our DFT code, r²SCAN single point with density of states (10 atoms, 363 k-points, 1,600-point k-mesh for the density of states): 23 s on 16 vCPUs (AMD EPYC)."]}}